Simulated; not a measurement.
{"formula": "CaMgSi2O6", "space_group": "C2/c", "property": "point defect", "of": {"defect": "Al on Si's site"}, "method": {"name": "HSE06 supercell at one k-point, with the atoms held where r²SCAN left them after a search in PBEsol, and corrected for its size", "program": "VASP 6.6.1, with our DFT code for the band gap and the permittivities, and pydefect 0.10.1 for the correction", "known_error": "Only two deep acceptors' levels were checked, which were 0.06 and 0.13 eV deeper than measured."}, "notes": ["Charges from +3 to −1 were calculated, in a supercell of 80 atoms whose images lie 9.8 Å apart. There, at one mean-value k-point, away from Γ, VASP relaxed 15 defect structures with PBEsol, and then, with r²SCAN, the best at each charge that the defect held. A relaxation stops, often at its first step in the second functional, once it is predicted to gain under 4 meV more in the first or 8 meV in the second, and that gain is counted. One that runs out of steps may have up to 50 meV left. The size correction (after Kumagai and Oba) uses a static permittivity of 7.3 to 9.5 by axis.", "Only the nearest neighbours are listed, so longer bonds may be left out.", "The remaining notes are on the crystal's structure and ground state.", "The gap in r²SCAN is typically 20 to 30% too narrow, by our tests."], "caution": "Some of these results are doubtful; see the notes after them.", "structure": {"cell": {"a": 9.759, "b": 8.907, "c": 5.26, "beta": 105.98}, "sites": [["Ca", "4e", 0, 0.1993, 0.25], ["Mg", "4e", 0, 0.5913, 0.25], ["Si", "8f", 0.2136, 0.0935, 0.7691], ["O", "8f", 0.1157, 0.4123, 0.1425], ["O", "8f", 0.1382, 0.2505, 0.6798], ["O", "8f", 0.1494, 0.0174, 0.0028]], "relaxed_in": "r²SCAN", "starting_structure": "a measured one from the Crystallography Open Database"}, "values": {"host_band_gap_eV": 7.01, "stable_charges": null, "transition_levels": [{"charges": "+2/0", "above_valence_band_eV": null, "below_conduction_band_eV": null}, {"charges": "0/-1", "above_valence_band_eV": 1.41, "below_conduction_band_eV": 5.6}]}, "ground_state": {"method": "r²SCAN", "program": "our DFT code", "energy_above_hull_meV_per_atom": 0, "magnetic_order": "none"}, "notes_on_the_results": {"notes": ["VASP then ran HSE06 on four of the defect's structures and on the perfect cell, with the atoms held. Those are the states that were stable in r²SCAN or might become so, and the hybrid hasn't tested any other charge. The valence-band top is the perfect cell's highest level, moved by r²SCAN's step from its k-point to the true top, and the gap of 7.0 eV is HSE06's by our DFT code.", "The study in r²SCAN has these doubts. The closed shell at a charge of +1 came out unstable beside a stable open one, from whose structure it wasn't started. So a lower form or spin of it may have been missed, and its energy and levels aren't settled. The hybrid ran only on its structures, so a level beside a charge of +1 isn't settled here either.", "As the Fermi level rises through the gap, the defect's charge seems to go from +2 to 0, then −1. (+2/0) isn't settled, and came out 0.63 eV above the valence-band top and 6.37 eV below the conduction-band bottom. It takes more than one electron at once, but there the charge +1 lies 0.10 eV higher, so near that a negative U isn't shown. (0/−1) lies 1.41 eV above the valence-band top and 5.60 eV below the conduction-band bottom.", "Counting from the valence-band top, the study from r²SCAN's energies, in the same gap, has (+2/0) at 0.56 eV; (0/−1) at 1.52 eV. Not all of that study's levels are settled.", "At a charge of −1, it has 4 O at 1.70 to 1.80 Å, where Si had 4 O at 1.59 to 1.69 Å. At a charge of 0, with one unpaired electron and 80% of the atoms' spin on one O, it has 4 O at 1.69 to 1.78 Å, where Si had 4 O at 1.59 to 1.69 Å. At a charge of +2, with one unpaired electron and 68% of the atoms' spin on one O, it has 4 O at 1.72 to 1.82 Å, where Si had 4 O at 1.59 to 1.69 Å (of which 1 O is now 2.34 Å away), and lies 1.3 Å off the site, and one O atom has moved 1.6 Å off its site, and two O have formed a bond of 1.42 Å.", "At a charge of +2, HSE06 leaves a force of 1.7 eV/Å, net of any in the perfect cell, on an atom, so that state might gain up to some tenths of an eV by relaxing.", "HSE06 often makes so wide a gap too narrow, by a few tenths of an eV or, in the widest, by over 2 eV, so levels may lie further from one edge or both than is given, and one just inside the true gap may be missed.", "The remaining notes are on the crystal's structure and ground state.", "Learned potentials relaxed some other structures of this formula and put them higher, and DFT didn't calculate them, so one may still be lower."]}, "run_times": {"this_property": ["Our DFT code, r²SCAN single point (20 atoms, 45 k-points): 6 s on 4 vCPUs (AMD EPYC).", "Our DFT code, HSE06 single point (20 atoms, 30 k-points): 35 s on 16 vCPUs (AMD EPYC).", "Our DFT code, r²SCAN single point with band energies (20 atoms, 90 k-points, bands at 4 k-points): 21 s on 4 vCPUs (AMD EPYC).", "Our DFT code, r²SCAN DFPT Γ-point phonons, permittivity and Born charges with their ground state (20 atoms, 45 k-points, further k-points of its own for the field's response): 82 s on 16 vCPUs (Intel Xeon).", "pydefect, finite-size charge corrections, 19 runs: 2 to 5 s each on 4 vCPUs (AMD EPYC), summing to 56 s.", "Its runs, timed or not, include those on the perfect crystal, and the semilocal search for the defect's structures."]}}